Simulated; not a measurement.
{"formula": "YIrBi", "space_group": "F-43m", "property": "optical response and colour of a metal", "method": {"name": "r²SCAN+rVV10", "program": "dft", "known_error": "In our tests on 21 metals, its reflectance near 633 nm missed the measured one by 4 percentage points in the median, but by 19 to 28 in copper, TiN and AuAl₂, and in an earlier test by 38 in VN."}, "notes": ["The spectrum is that of independent particles, without local fields or spin–orbit coupling. The free electrons' damping isn't calculated, but taken as 0.1 eV. The transitions between bands are smeared by 0.1 eV, and their lifetimes, which would smooth peaks and dips, are left out.", "A reflectance is a flat surface's at normal incidence, and the colour is that of its mirror reflection in daylight. They and ε are means over polarisations. The film is free-standing and has that mean ε, and the sunlight is AM1.5G. The sphere is far smaller than the wavelength, and a value for a range is a mean over photon energy. The dip is the lowest clear local minimum from 390 to 750 nm, and its place is only rough.", "The lowest plasmon is taken as the first energy at which ε₁ rises through zero with an ε₂ under 2, or under 5 if that zero is sharp. The strongest peak of energy loss can lie far higher."], "structure": {"cell": {"a": 6.632}, "sites": [["Y", "4a", 0, 0, 0], ["Ir", "4c", 0.25, 0.25, 0.25], ["Bi", "4b", 0.5, 0.5, 0.5]], "relaxed_in": "r²SCAN+rVV10", "starting_structure": "a calculated one from the Open Quantum Materials Database"}, "values": {"unscreened_plasma_energy_of_free_electrons_eV": 4.22, "lowest_plasmon_eV": 1.38, "interband_onset_eV": null, "width_of_clear_window_above_plasmon_eV": 0.0, "reflectance_percent": {"450 nm": 47, "550 nm": 36, "633 nm": 38, "650 nm": 36}, "permittivity_at_633_nm": {"ε1": 11, "ε2": 10}, "dip_in_reflectance": {"wavelength_nm": 520, "reflectance_percent": 34}, "interband_ε2": {"0.5 eV": 13, "0.75 eV": 21, "1 eV": 11, "1.25 eV": 4.3, "1.5 eV": 3.0, "2 eV": 11, "3 eV": 8.0, "5 eV": 12}, "colour_CIELAB": {"L*": 67, "a*": 8, "b*": -9, "C*": 12}, "sunlight_absorbed_by_an_opaque_piece_percent": 56, "daylight_through_a_10_nm_film_percent": 38, "absorption_of_a_small_sphere_in_water_um2_per_um3": {"400 to 700 nm": 13, "700 to 1350 nm": 12}, "mean_interband_ε2_from_800_to_2500_nm": 10}, "ground_state": {"method": "r²SCAN+rVV10", "program": "dft", "energy_above_hull_meV_per_atom": 110, "magnetic_order": "none"}, "notes_on_the_results": {"notes": ["With the transitions between bands, the lowest plasmon lies at 1.38 eV, where the mean ε₁ rises through zero and ε₂, with the free electrons' part, is 4.0. With such a loss a zero counts only if its width is under a fifth of its energy, and this one's width is 0.27 eV, which depends on the assumed damping.", "Up to 8 eV, the mean ε₂ of the transitions between bands has 5 peaks, of which the lowest in energy and the most prominent are 26 at 0.8 eV, 18 at 2.8 eV, 18 at 4.2 eV and 15 at 5.6 eV. It is already over 1 at 0.3 eV, the lowest energy that is looked at, so no onset is given. It is over 1 at the plasmon, so no clear window, in which it would stay under 1, opens there.", "Between 0.5 and 5 eV, a small sphere of it in water absorbs with its most prominent peak at 1.30 eV, where its cross-section for each volume is 28 μm² per μm³ and ε is −2.5 + 4.7i. The sphere's plasmon needs ε₁ near −3.5 and a small ε₂."]}, "run_times": {"this_property": ["r²SCAN+rVV10 single point with independent-particle optics (3 atoms, 9×9×9 k-mesh, 54 bands, k·p interpolation between the k-points): 15 s on 4 vCPUs (Intel Xeon)."]}}